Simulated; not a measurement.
{"material": "amorphous In₆₆Zn₃₄ oxide", "nominal_atomic_percent": {"In": 28.33, "O": 57.08, "Zn": 14.59}, "how_its_cells_were_made": "The learned potential PET-MAD-S 1.6 cooled 6 melts of about 99 atoms (starting temperature 3200 to 3600 K) at 70 to 230 K/ps, with its pressure corrected to DFT's, to 45% of their starting temperature, and then to 300 K in a few ps. VASP, in r²SCAN+rVV10 without spin, then relaxed each glass's atoms and volume at 0 K. Springs kept the hot anions from pairing. So fast a quench leaves more disorder than a real glass has, and the composition may really crystallise or unmix.", "cell": "Number 6 of 6. One cell's values scatter about the glass's.", "atoms_in_the_cell": {"In": 28, "O": 57, "Zn": 15}, "structure": {"method": "A learned potential's quench, last relaxed in r²SCAN+rVV10 by our DFT code.", "cubic_cell_side_angstrom": 10.962, "positions_angstrom": {"In": [[5.6, 1.97, 8.27], [10.26, 1.31, 0.83], [0.08, 0.97, 4.86], [7.49, 3.27, 3.96], [5.67, 3.75, 0.77], [1.75, 5.53, 5.42], [6.77, 4.94, 6.77], [7.16, 7.13, 9.66], [7.56, 8.07, 6.52], [0.4, 6.96, 1.82], [7.41, 9.25, 1.07], [1.57, 10.11, 0.41], [3.39, 4.45, 8.65], [4.88, 9.33, 9.22], [9.75, 5.93, 4.6], [10.61, 0.62, 8.69], [0.46, 9.0, 6.9], [8.29, 3.76, 9.7], [3.82, 2.66, 5.23], [3.89, 7.53, 6.5], [7.74, 5.98, 1.66], [5.43, 5.68, 4.1], [8.56, 0.28, 3.09], [10.08, 5.87, 8.06], [2.17, 8.86, 4.02], [3.11, 5.31, 1.55], [4.16, 8.67, 1.41], [0.3, 3.99, 10.67]], "O": [[1.3, 5.45, 0.72], [2.61, 3.81, 6.5], [2.9, 7.26, 2.21], [6.04, 0.12, 9.42], [9.51, 7.76, 5.73], [9.44, 9.89, 8.2], [8.13, 9.17, 3.03], [5.78, 8.27, 10.91], [1.2, 10.25, 5.36], [7.5, 1.3, 7.3], [5.7, 3.73, 5.12], [1.77, 7.62, 5.92], [8.12, 0.35, 0.97], [3.33, 6.62, 8.49], [10.85, 5.04, 6.34], [3.76, 4.15, 10.8], [5.92, 6.78, 6.08], [4.41, 1.14, 6.63], [3.66, 5.97, 5.03], [7.82, 5.21, 4.83], [8.6, 7.97, 10.93], [10.4, 3.27, 1.46], [3.86, 1.03, 3.98], [1.74, 1.33, 0.79], [9.46, 6.4, 2.55], [5.66, 9.92, 2.15], [6.91, 5.38, 10.77], [6.9, 1.24, 3.87], [6.54, 9.63, 5.52], [6.72, 8.73, 8.34], [7.36, 3.93, 2.03], [4.18, 8.83, 4.61], [10.65, 10.6, 10.61], [10.58, 0.51, 2.73], [6.66, 2.66, 10.12], [9.69, 5.23, 10.01], [0.19, 7.62, 8.49], [6.2, 7.05, 2.72], [0.78, 8.13, 0.09], [9.27, 10.73, 5.08], [3.55, 1.93, 9.01], [10.79, 1.78, 6.91], [9.44, 2.69, 4.57], [0.33, 8.31, 3.33], [2.59, 10.06, 2.24], [3.93, 9.47, 7.4], [1.35, 10.48, 8.27], [8.05, 6.48, 7.88], [5.36, 4.06, 8.02], [8.46, 3.95, 7.63], [4.6, 4.42, 2.56], [1.28, 4.22, 8.87], [0.65, 5.3, 3.67], [3.22, 9.17, 10.47], [1.5, 2.33, 4.05], [9.96, 2.29, 9.85], [4.96, 1.72, 1.07]], "Zn": [[2.95, 0.41, 7.82], [5.27, 0.78, 2.76], [6.51, 0.98, 0.14], [6.16, 8.78, 3.78], [3.31, 2.05, 10.9], [2.3, 1.05, 2.74], [1.96, 7.49, 9.57], [4.58, 10.42, 5.65], [7.65, 10.54, 8.41], [9.73, 8.96, 4.17], [7.45, 0.33, 5.66], [10.13, 8.71, 9.92], [9.01, 2.52, 6.53], [0.14, 3.46, 3.22], [0.86, 3.34, 7.21]]}}, "density": {"method": "The volume that VASP's r²SCAN+rVV10 gave after the learned potential's quench.", "known_error": "It was 4% from the measured density (root mean square) in 45 oxide glasses and dense films.", "g_per_cm3": 6.44}, "thermal_conductivity": {"method": "Calculated by the harmonic theory of Allen and Feldman, in r²SCAN+rVV10 without spin, by our plane-wave PAW DFT code. That relaxed the cell's atoms again at its volume, to 0.003 eV/Å, and found its force constants by perturbation theory, at 500 eV and Γ. They were interpolated to 4×4×4 wavevectors, with the long-ranged forces of the Born charges. A mode's diffusivity sums its couplings to the others by the heat flux, and we gave that sum's delta function a Gaussian's standard deviation of 0.94 meV, which is four spacings of the lower half of the modes. The modes have Bose–Einstein statistics, and the structure is frozen at every temperature. Anharmonicity, the long free paths of sound waves, any electrons' heat and a film's interfaces are left out.", "known_error": "It usually reads low, and it failed its check on films. For about 55 bulk oxide glasses at room temperature, it gave a median 0.8 of the measured value, and 0.65 to 1.1 for eight in ten. About a quarter of those were measured as diffusivities, which we multiplied by our own heat capacities. For 19 oxide and nitride films the median was 0.8 too, but that range was 0.5 to 1.6, and it predicted the changes between one laboratory's films no better than assuming none. In–Zn and In–Ga–Zn oxides read 0.45 to 0.75, and no oxide of Hf or Zr could be checked. Other temperatures are nearly unchecked, and the cold values can be much lower still, as Si₃N₄'s was at 100 K.", "at_300_k_w_per_m_k": 0.766, "along_x_y_and_z_at_300_k_w_per_m_k": [0.769, 0.76, 0.768], "by_temperature_w_per_m_k": {"100 K": 0.458, "150 K": 0.584, "200 K": 0.669, "250 K": 0.727, "300 K": 0.766, "400 K": 0.812, "500 K": 0.837, "600 K": 0.851}}, "dielectric_response": {"method": "Perturbation theory in r²SCAN+rVV10 by our DFT code, on a shifted 2×2×2 mesh, with the ions' part from the harmonic modes at Γ. One soft mode can dominate that part in a cell.", "known_error": "These weren't themselves checked against measurements. In 356 oxide cells both constants were a median 2% above those of a method in VASP, whose static constant erred by about 25% against measured oxides. That one was 1.6 to 1.8 times too high for five of nine films with much La or Zr, and only 0.4 to 0.6 of the four highest measured constants, those of Nb₂O₅, SrTa₂O₆, LaLuO₃ and a bismuth borate.", "electronic_dielectric_constant": 4.55, "static_dielectric_constant": 15.4, "mean_born_charges_e": {"In": 3.19, "O": -2.13, "Zn": 2.12}}, "notes_on_the_results": {"remarks": ["1 of the 6 melts showed Bragg peaks at first, and ended amorphous only when cooled again, faster."]}, "run_times": ["r²SCAN+rVV10 relaxation, perturbation theory with a field and Allen–Feldman sums in our DFT code (100 atoms): 726 s on 16 vCPUs (AMD EPYC)."]}